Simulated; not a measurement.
{"formula": "Cs3Tl3CdCl8", "space_group": "R-3m", "property": "Bader charges", "method": {"name": "r²SCAN+rVV10, with Bader's analysis of the density", "program": "our DFT code", "known_error": "In our tests on over 100 crystals, our DFT code's and VASP's mean charges of an element differed by 0.01 e in the median, and by about 0.3 e at most, in perchlorates, where our DFT code's match a calculation with all the electrons."}, "notes": ["A Bader charge is not an oxidation state: in a salt it's usually smaller, and in an alloy it also counts how the atoms share the space.", "Our own script averages the atoms' charges, and gives any maximum of the density on a bond between two like atoms of a non-metal or metalloid to those atoms.", "The values leave out spin–orbit coupling.", "The remaining notes are on the crystal's structure and ground state.", "Without spin–orbit coupling, the gap in r²SCAN+rVV10 of a halide of Tl or Pb is typically about 10% too narrow.", "With spin–orbit coupling a gap in r²SCAN+rVV10 is usually too narrow, so it needn't be nearer the real one than the gap without."], "structure": {"cell": {"a": 9.483, "c": 21.448}, "sites": [["Cs", "9d", 0.5, 0, 0.5], ["Tl", "9e", 0.5, 0, 0], ["Cd", "3b", 0, 0, 0.5], ["Cl", "6c", 0, 0, 0.2583], ["Cl", "18h", 0.1321, 0.8679, 0.5726]], "relaxed_in": "r²SCAN+rVV10", "starting_structure": "a calculated one from the Alexandria database"}, "values": {"mean_charges_e": {"Cs": 0.86, "Tl": 0.74, "Cd": 1.23, "Cl": -0.75}, "mean_basin_volumes_Å3": {"Cs": 38.0, "Tl": 33.1, "Cd": 16.3, "Cl": 33.6}}, "ground_state": {"method": "r²SCAN+rVV10", "program": "our DFT code", "energy_above_hull_meV_per_atom": 69, "magnetic_order": "none"}, "notes_on_the_results": {"notes": ["The basins leave out 10% of the cell, where the density is under 0.001 electrons per bohr³."]}, "run_times": {"this_property": ["Our DFT code, r²SCAN+rVV10 single point with Bader charges (15 atoms, 4×4×4 k-mesh): 49 s on 4 vCPUs (Intel Xeon)."]}}